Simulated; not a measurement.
{"formula": "FrTlBr2", "space_group": "R-3m", "property": "band gap", "method": {"name": "HSE06, without phonons or spin–orbit coupling, but for the values that name the coupling", "program": "our DFT code", "known_error": "In our tests on ten halides of Tl or Pb, HSE06 without spin–orbit coupling missed the measured gap by 0.3 eV on average, either way."}, "notes": ["HSE06's band edges were sought on its k-mesh, at points where the ground state's bands lie at or near their edges, and where its own levels pointed to a narrower gap. So a place that symmetry doesn't fix is usually taken from those bands, and is only rough.", "The change that spin–orbit coupling makes to the gap is from HSE06 made self-consistent with it.", "In our tests on five halides of Tl or Pb, HSE06's gap with the coupling was 0.4 to 1.0 eV narrower than the measured one.", "Coordinates of k are in the reciprocal axes of the conventional cell.", "The remaining notes are on the crystal's structure and ground state.", "Nearly all the compounds of Fr from which the hull is built are copies of like elements' compounds, so a missing competing phase is likelier than usual."], "structure": {"cell": {"a": 4.919, "c": 24.242}, "sites": [["Fr", "3a", 0, 0, 0], ["Tl", "3b", 0, 0, 0.5], ["Br", "6c", 0, 0, 0.2398]], "relaxed_in": "r²SCAN+rVV10", "starting_structure": "a guess, made by putting other elements into another crystal's structure, with its cell estimated from like compounds, by learned potentials and a fit to DFT's volumes"}, "values": {"band_gap_eV": 3.85, "gap_type": "indirect", "valence_top_at": "near k = (0.26, 0.26, 1.5)", "conduction_bottom_at": "zone-boundary point k = (0, 0, 1.5)", "least_direct_gap_eV": 4.14, "least_direct_gap_at": "zone-boundary point k = (0, 0, 1.5)", "band_gap_with_spin_orbit_eV": 3.66, "least_direct_gap_with_spin_orbit_eV": 3.91}, "ground_state": {"method": "r²SCAN+rVV10", "program": "our DFT code", "energy_above_hull_meV_per_atom": 56, "band_gap_eV": 3.31, "band_gap_with_spin_orbit_eV": 3.11, "magnetic_order": "none"}, "repeats": [{"of": "relaxation and ground state", "report": ["VASP relaxed FrTlBr₂ again in r²SCAN+rVV10, from our DFT code's structure but with its own starting spins, with VASP's own PAW files and energies of the elements. Our DFT code's values are in brackets.", "It has space group R-3m, with a = 4.924 Å (4.919 Å), c = 24.255 Å (24.242 Å).", "Formation energy: −1.420 eV per atom (−1.417).", "Volume: 42.44 Å³ per atom (42.33).", "Gap in HSE06: 3.86 eV (3.85).", "Gap in r²SCAN+rVV10: 3.32 eV (3.31).", "For the gap, VASP ran HSE06 on a coarse k-mesh. Its gap is corrected by the change in our DFT code's from that mesh to the ground state's, which is under 0.01 eV."], "run_times": {"this_calculation": ["The learned potential PET-OMat, finite-difference Hessian to precondition DFT's relaxation, 2 runs (4 atoms): 7 to 8 s each on 4 vCPUs (AMD EPYC)."]}}], "run_times": {"this_property": ["Our DFT code, HSE06 single point with band energies, 2 runs (4 atoms, bands at 2 k-points): 12 s (32 k-points) and 13 s (25 k-points) on 16 vCPUs (Intel Xeon).", "Our DFT code, HSE06+SOC single point with band energies (4 atoms, 25 k-points, bands at 2 k-points): 2.6 min on 16 vCPUs (Intel Xeon).", "Together these used 49 vCPU-minutes."]}}